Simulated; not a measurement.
{"formula": "Sc2Mg2Rh", "space_group": "I4/mmm", "property": "orbital make-up of the electronic states", "method": {"name": "r²SCAN, with Löwdin's projections of the states", "program": "our DFT code", "known_error": "In our tests on 61 crystals, our DFT code and VASP agreed within 0.05 eV on a centre and 1 point on a share nine times in ten, but another choice of orbitals often changes a share by 10 to 60% of itself, and typically moves a centre by 0.1 eV, or by 0.3 for an early metal's d and 0.7 for a metal's p."}, "notes": ["Our DFT code projects the states on free atoms' orbitals, made orthogonal by Löwdin's method, and our own script averages over energy, so counts and shares are approximate.", "A shell's centre is the mean energy of the middle 80% of its filled states, over all its element's atoms, and its marks are the means around their 10% and 90% points. Its count includes its share of the bonds, so a formally empty shell has one too.", "Energies are from the Fermi level, and states are counted down to −12 eV, or −17 for Sc 3d. A shell may have gaps between its marks, so its centre is a mean and needn't be a level. Weight in a distant band can pull a mark far out, and the centre too.", "Densities of states are of both spins, and are converged to about 5%, except beside narrow peaks and in dips. Those at the Fermi level are averaged over about 0.1 eV, so beside a steep edge they take in its tail.", "The rest of the states lies in shells that aren't named, such as most elements' outer s, or in no orbital, as between the atoms. Most metals' empty p shells aren't projected on, so their neighbours' counts and shares take in part of that weight.", "The d shell of Sc is wide enough to take in part of the neighbours' states, so its weight in the filled states and at the Fermi level can be too high."], "structure": {"cell": {"a": 3.21, "c": 19.958}, "sites": [["Sc", "4e", 0, 0, 0.4197], ["Mg", "4e", 0, 0, 0.197], ["Rh", "2a", 0, 0, 0]], "relaxed_in": "r²SCAN", "starting_structure": "a calculated one from the Alexandria database"}, "values": {"filled_shells": {"Sc 3d": {"electrons_per_atom": 1.9, "centre_eV": -2.02, "lower_mark_eV": -3.9, "upper_mark_eV": -0.3}, "Rh 4d": {"electrons_per_atom": 8.4, "centre_eV": -3.14, "lower_mark_eV": -4.1, "upper_mark_eV": -2.0}}, "states_at_the_fermi_level_per_eV_per_atom": 0.54, "mean_states_per_eV_per_atom_in_ranges_from_the_fermi_level": {"−1.5 to 0 eV": 0.5, "−0.3 to 0 eV": 0.53, "0 to 0.3 eV": 0.65, "0 to 1.5 eV": 0.98}, "shares_at_the_fermi_level_percent": {"Sc 3d": 48, "Rh 4d": 21, "the rest": 31}, "states_at_the_fermi_level_per_eV_per_atom_of_its_element": {"Sc 3d": 0.65, "Rh 4d": 0.58}}, "ground_state": {"method": "r²SCAN", "program": "our DFT code", "energy_above_hull_meV_per_atom": 4, "magnetic_order": "none"}, "notes_on_the_results": {"notes": ["Within 1.5 eV of the Fermi level the density of states, per eV and atom and averaged over about 0.1 eV, is highest (1.35) at +0.55 eV. Within 1.5 eV of the Fermi level it is lowest (0.41) at −1.25 eV."]}, "run_times": {"this_property": ["Our DFT code, r²SCAN single point with density of states (5 atoms, 11×11×11 k-mesh, 21×21×21 k-mesh for the density of states): 17 s on 16 vCPUs (AMD EPYC)."]}}